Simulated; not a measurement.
{"formula": "Eu2NiMnO6", "space_group": "P2_1/c", "property": "band gap", "method": {"name": "HSE06, without phonons or spin–orbit coupling", "program": "dft", "known_error": "In our tests on 44 magnetic insulators of 3d metals, HSE06 missed the measured gap, mostly an edge of absorption, by 0.7 eV on average, and was usually too wide."}, "notes": ["The least direct gap is taken within one spin.", "HSE06 can hold up moments and open a false gap in a compound that is really a metal, as many with one d electron or a mixed valence are.", "HSE06 with spin–orbit coupling isn't set up here for magnets.", "Spin–orbit coupling, which is left out, splits a partly filled f shell, and may change this gap markedly.", "Coordinates of k are in the reciprocal axes of the conventional cell.", "The remaining notes are on the crystal's structure and ground state.", "r²SCAN puts Eu's filled 4f levels too high, which narrows the gap of a compound of divalent Eu or closes it, and its volume can be 5% too small. It also binds trivalent Eu too weakly, by about 0.6 eV for each Eu atom beyond its usual error, in our test against measurement.", "r²SCAN+U can choose the wrong magnetic order, or give one to a crystal that really has none."], "caution": "The crystal's structure or ground state is in some doubt; see the notes after the results.", "values": {"band_gap_eV": 2.2, "gap_type": "indirect", "valence_top_at": "zone-boundary point k = (0.5, 0, 0)", "conduction_bottom_at": "zone-boundary point k = (0.5, 0.5, −0.5)", "least_direct_gap_eV": 2.27, "least_direct_gap_at": "zone-boundary point k = (0.5, 0, 0)", "band_gap_with_spin_orbit_eV": null, "sizes_of_the_largest_moments_within_atomic_spheres_μB": {"Eu": 5.91, "Mn": 2.71, "Ni": 1.67}}, "structure": {"cell": {"a": 5.362, "b": 5.44, "c": 9.317, "beta": 125}, "sites": [["Eu", "4e", 0.2443, 0.0447, 0.7495], ["Ni", "2a", 0, 0, 0], ["Mn", "2d", 0.5, 0, 0.5], ["O", "4e", 0.1672, 0.1892, 0.4609], ["O", "4e", 0.273, 0.7064, 0.4606], ["O", "4e", 0.337, 0.0193, 0.2578]], "relaxed_in": "r²SCAN+U (U = 2.4 eV on Ni and 1.7 eV on Mn)", "starting_structure": "a guess, made by putting other elements into another crystal's structure, and relaxing or resizing it with learned potentials"}, "ground_state": {"method": "r²SCAN+U", "program": "dft", "energy_above_hull_meV_per_atom": 0, "band_gap_eV": 0.17, "magnetic_order": "ferromagnetic"}, "notes_on_the_results": {"notes": ["Both edges belong to the majority spin.", "The remaining notes are on the crystal's structure and ground state.", "Its Eu has a moment of about 6 μB, which marks it as trivalent, or nearly so. The real trivalent ion has no moment in its ground state, since its orbital moment, which is left out here, cancels its spin. r²SCAN+U also puts its one empty majority-spin 4f level at or just above the Fermi level, which closes any real gap or makes it far too narrow."]}, "run_times": {"this_property": ["HSE06 single point with band energies, 2 runs (20 atoms, 36 k-points, spin-polarised): 45 s (bands at 5 k-points) and 46 s (bands at 9 k-points) on 16 vCPUs (AMD EPYC)."]}}